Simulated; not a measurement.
{"formula": "BaNiH6", "space_group": "R-3m", "property": "effective masses", "method": {"name": "r²SCAN without spin–orbit coupling or phonons, as the bare bands' conductivity masses, averaged over each edge's carriers at 300 K", "program": "The DFT code and BoltzTraP2 26.3.1", "known_error": "We have no test on the edges of a gap that may lie between d levels, whose masses depend strongly on the functional."}, "notes": ["A carrier's mass is the harmonic mean over directions.", "The distance to the next band is the least at one k-point, among the states within 0.1 eV of the edge.", "Coordinates of k are in the reciprocal axes of the conventional cell.", "The remaining notes are on the crystal's structure and ground state.", "The gap in r²SCAN is typically 20 to 30% too narrow, by our tests."], "values": {"electron_mass_mₑ": 0.49, "electron_masses_by_direction_mₑ": {"in the ab plane": 0.5, "along c": 0.48}, "electron_density_of_states_mass_mₑ": 1.3, "effective_density_of_conduction_states_at_300_K_per_cm3": 3.9e+19, "conduction_bottom_at": "zone-boundary point k = (0, 0.5, 1)", "distance_to_the_next_conduction_band_eV": 3.13, "hole_mass_mₑ": 1.2, "hole_masses_by_direction_mₑ": {"in the ab plane": 2.2, "along c": 0.62}, "hole_density_of_states_mass_mₑ": 1.4, "effective_density_of_valence_states_at_300_K_per_cm3": 4.3e+19, "valence_top_at": "Γ", "distance_to_the_next_valence_band_eV": 0.15}, "structure": {"cell": {"a": 4.977, "c": 12.229}, "sites": [["Ba", "3a", 0, 0, 0], ["Ni", "3b", 0, 0, 0.5], ["H", "18h", 0.1432, 0.8568, 0.4322]], "relaxed_in": "r²SCAN", "starting_structure": "a calculated one from the Alexandria database"}, "ground_state": {"method": "r²SCAN", "program": "dft", "energy_above_hull_meV_per_atom": 0, "magnetic_order": "none"}, "run_times": {"this_property": ["r²SCAN single point with band energies, 6 runs (8 atoms, 5×5×5 k-mesh): from 5 s (bands at 85 k-points) to 10 s (bands at 320 k-points) on 4 vCPUs, summing to 45 s.", "BoltzTraP2, band interpolation and Boltzmann transport (8 atoms, 4 bands, 603 irreducible k-points): 56 s on 4 vCPUs (AMD EPYC).", "Together these used 6.7 vCPU-minutes."]}}